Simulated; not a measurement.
{"formula": "SrAgAuAl2", "space_group": "Imm2", "property": "relaxed structure and formation energy", "method": {"name": "r²SCAN", "program": "our DFT code", "known_error": "On alloys and other crystals with few anions or none in our tests, it missed measured formation enthalpies by 0.05 eV per atom and volumes by 1.5% on average. Its competing phases and elements may have used any of our builds. Put on one zero, their energies agreed within 0.13 meV per atom in nine of ten, but about one magnetic run in fifty ended in another state."}, "notes": ["A learned potential took the relaxation's first steps, and DFT finished it. No distortion of lower symmetry was looked for, except any that an order of spins or orbitals brings, so the crystal may be unstable against one.", "The values with spin–orbit coupling rest on a further run, with no atom moved. All the others leave it out. In our tests on six compounds, our DFT code and VASP differed by 0.01 eV per atom on average in the coupling's effect on the formation energy.", "The hull is built from a list of measured and predicted phases of these elements, in the same method. Most of those were relaxed by a learned potential and then loosely by DFT, which in a few left the potential's cell as it was.", "In our tests the cohesive energies of 22 transition metals missed by 0.4 eV per atom on average, and a compound carries its elements' errors in proportion.", "The states at the Fermi level are averaged over about 0.1 eV.", "A label such as Al1 counts that element's sites, in the structure's order.", "The formation energy is relative to fcc Sr (ferromagnetic in r²SCAN, unlike the real metal; the moments lower that metal by about 8 meV per Sr atom), fcc Ag, fcc Au and fcc Al.", "Our list of phases has no other structure of this formula, so none was compared."], "values": {"formation_energy_eV_per_atom": -0.434, "energy_above_hull_meV_per_atom": 72, "cohesive_energy_eV_per_atom": 3.49, "band_gap_eV": 0.0, "states_at_fermi_level_per_eV_per_atom": 0.39, "unenhanced_sommerfeld_coefficient_mJ_per_K2_per_mol_of_atoms": 0.91, "density_g_per_cm3": 6.71, "volume_Å3_per_atom": 22.1, "magnetic_order": "none", "formation_energy_with_spin_orbit_eV_per_atom": -0.445, "band_gap_with_spin_orbit_eV": 0.0, "states_at_fermi_level_with_spin_orbit_per_eV_per_atom": 0.39, "dimensions_of_bonding": 3, "is_polar": true, "nearest_neighbours_Å": {"Au–Al": 2.52, "Ag–Al": 2.57, "Sr–Au": 3.4}, "neighbours": {"Sr": "4 Au at 3.40 Å, 4 Ag (2 at 3.46 and 2 at 3.61 Å) and 8 Al (4 at 3.46, 2 at 3.47 and 2 at 3.60 Å)", "Ag": "6 Al (2 at 2.57 and 4 at 3.20 Å), 2 Au at 2.81 Å and 4 Sr (2 at 3.46 and 2 at 3.61 Å) [distorted cuboctahedron]", "Au": "3 Al (1 at 2.52 and 2 at 2.66 Å), 2 Ag at 2.81 Å and 4 Sr at 3.40 Å", "Al1": "1 Au at 2.52 Å, 2 Ag at 2.57 Å, 2 Al at 2.71 Å and 4 Sr at 3.46 Å", "Al2": "2 Au at 2.66 Å, 2 Al at 2.71 Å, 4 Ag at 3.20 Å and 4 Sr (2 at 3.47 and 2 at 3.60 Å) [distorted cuboctahedron]"}, "lowest_mixture_of_other_formulas": [{"formula": "Sr2AgAu3Al4", "space_group": "P-4m2", "share_of_atoms": 0.5, "formation_energy_eV_per_atom": -0.602, "structure_is_from": "Alexandria"}, {"formula": "Sr2Ag6Al3", "space_group": "R-3c", "share_of_atoms": 0.275, "formation_energy_eV_per_atom": -0.286, "structure_is_by_analogy": true}, {"formula": "SrAuAl3", "space_group": "I4mm", "share_of_atoms": 0.188, "formation_energy_eV_per_atom": -0.539, "structure_is_by_analogy": true}, {"formula": "SrAuAl", "space_group": "P2_13", "share_of_atoms": 0.037, "formation_energy_eV_per_atom": -0.682, "structure_is_from": "Alexandria"}], "energy_above_that_mixture_meV_per_atom": 72}, "structure": {"cell": {"a": 4.473, "b": 4.545, "c": 10.874}, "sites": [["Sr", "2a", 0, 0, 0], ["Ag", "2b", 0, 0.5, 0.2398], ["Au", "2a", 0, 0, 0.3919], ["Al", "2a", 0, 0, 0.6233], ["Al", "2b", 0, 0.5, 0.7594]], "relaxed_in": "r²SCAN", "before_relaxation": {"source": "a calculated one from the Alexandria database", "space_group": "Imm2", "cell": {"a": 4.425, "b": 4.538, "c": 11.193}, "sites": [["Sr", "2a", 0, 0, 0], ["Ag", "2b", 0, 0.5, 0.2394], ["Au", "2a", 0, 0, 0.394], ["Al", "2a", 0, 0, 0.6209], ["Al", "2b", 0, 0.5, 0.7585]]}}, "notes_on_the_results": {"notes": ["No lower state came from starting with parallel spins."]}, "run_times": {"relaxation_and_ground_state": ["The learned potential PET-MAD, first guess at the structure, which DFT may not use (5 atoms): 10 s on 4 vCPUs (AMD EPYC).", "Our DFT code, r²SCAN single point, 5 runs (5 atoms): from 9 s (288 k-points, light settings) to 20 s (864 k-points) on 4 vCPUs (Intel Xeon), summing to 72 s.", "Our DFT code, r²SCAN relaxation (5 atoms, 432 k-points, 9 steps): 40 s on 4 vCPUs (Intel Xeon).", "Our DFT code, r²SCAN single point with band energies (5 atoms, 432 k-points, bands at 327 k-points): 43 s on 4 vCPUs (Intel Xeon).", "Our DFT code, r²SCAN single point with density of states (5 atoms, 243 k-points, 1,944-point k-mesh for the density of states): 20 s on 4 vCPUs (Intel Xeon).", "Our DFT code, r²SCAN+SOC single point with density of states (5 atoms, 243 k-points, 1,944-point k-mesh for the density of states): 44 s on 16 vCPUs (Intel Xeon).", "Together these used 24 vCPU-minutes."]}}